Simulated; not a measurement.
{"formula": "Zr11Fe4Zn9", "space_group": "Cmmm", "property": "orbital make-up of the electronic states", "method": {"name": "r²SCAN, with Löwdin's projections of the states", "program": "our DFT code", "known_error": "In our tests on 61 crystals, our DFT code and VASP agreed within 0.05 eV on a centre and 1 point on a share nine times in ten, but another choice of orbitals often changes a share by 10 to 60% of itself, and typically moves a centre by 0.1 eV, or by 0.3 for an early metal's d and 0.7 for a metal's p."}, "notes": ["Our DFT code projects the states on free atoms' orbitals, made orthogonal by Löwdin's method, and our own script averages over energy, so counts and shares are approximate.", "A shell's centre is the mean energy of the middle 80% of its filled states, over all its element's atoms, and its marks are the means around their 10% and 90% points. Its count includes its share of the bonds, so a formally empty shell has one too.", "In our tests against measurement (in arXiv:1505.05245 and arXiv:2007.11150), r²SCAN put the d states of Zn and Cd 1.6 to 3.2 eV too high.", "Energies are from the Fermi level, and states are counted down to −12 eV, or −17 for Zr 4d and Zn 3d. A shell may have gaps between its marks, so its centre is a mean and needn't be a level. Weight in a distant band can pull a mark far out, and the centre too.", "Densities of states are of both spins, and are converged to about 5%, except beside narrow peaks and in dips. Those at the Fermi level are averaged over about 0.1 eV, so beside a steep edge they take in its tail.", "The rest of the states lies in shells that aren't named, such as most elements' outer s, or in no orbital, as between the atoms. Most metals' empty p shells aren't projected on, so their neighbours' counts and shares take in part of that weight.", "The remaining notes are on the crystal's structure and ground state.", "r²SCAN puts the magnetic metals Cr, Fe and Co too low in energy beside many of their compounds, so one that has been made can seem unstable, most of all where that element is among its competing phases.", "r²SCAN can give a metal moments that are too large, or that the real one lacks, and can choose the wrong order."], "structure": {"cell": {"a": 12.972, "b": 19.614, "c": 3.325}, "sites": [["Zr", "2a", 0, 0, 0], ["Zr", "4g", 0.2937, 0, 0], ["Zr", "4i", 0, 0.1644, 0], ["Zr", "4i", 0, 0.3629, 0], ["Zr", "8p", 0.2435, 0.1683, 0], ["Fe", "8q", 0.1454, 0.4032, 0.5], ["Zn", "2c", 0.5, 0, 0.5], ["Zn", "8q", 0.1066, 0.2623, 0.5], ["Zn", "8q", 0.1415, 0.0716, 0.5]], "relaxed_in": "r²SCAN", "starting_structure": "a calculated one from the Alexandria database"}, "values": {"filled_shells": {"Zr 4d": {"electrons_per_atom": 3.4, "centre_eV": -1.83, "lower_mark_eV": -4.6, "upper_mark_eV": -0.4}, "Fe 3d": {"electrons_per_atom": 6.9, "centre_eV": -1.98, "lower_mark_eV": -3.2, "upper_mark_eV": -0.7}, "Zn 3d": {"electrons_per_atom": 9.9, "centre_eV": -7.13, "lower_mark_eV": -7.3, "upper_mark_eV": -6.9}}, "states_at_the_fermi_level_per_eV_per_atom": 0.5, "mean_states_per_eV_per_atom_in_ranges_from_the_fermi_level": {"−1.5 to 0 eV": 0.9, "−0.3 to 0 eV": 0.63, "0 to 0.3 eV": 0.46, "0 to 1.5 eV": 0.62}, "shares_at_the_fermi_level_percent": {"Zr 4d": 64, "Fe 3d": 14, "Zn 3d": 1, "the rest": 21}, "states_at_the_fermi_level_per_eV_per_atom_of_its_element": {"Zr 4d": 0.7, "Fe 3d": 0.41, "Zn 3d": 0.012}}, "ground_state": {"method": "r²SCAN", "program": "our DFT code", "energy_above_hull_meV_per_atom": 62, "magnetic_order": "ferromagnetic"}, "notes_on_the_results": {"notes": ["Within 1.5 eV of the Fermi level the density of states, per eV and atom and averaged over about 0.1 eV, is highest (1.11) at −1.20 eV. Within 1.5 eV of the Fermi level it is lowest (0.45) at +0.25 eV."]}, "run_times": {"this_property": ["Our DFT code, r²SCAN single point with density of states (24 atoms, 176 k-points, 720-point k-mesh for the density of states, spin-polarised): 5.8 min on 16 vCPUs (AMD EPYC)."]}}